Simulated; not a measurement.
{"material": "amorphous SiO₂/largely crystalline HfO₂ with an oxide layer of 75% La and 25% Lu", "family": "dipole layers between amorphous silica and largely crystalline hafnia", "design": {"dopant": "Lu", "codopant": "La", "share": 75}, "added_cations_1e14_per_cm2": {"La": 5.44, "Lu": 1.81}, "method": "Learned potentials made this structure. NEP89 quenched the two films, and PET-MAD relaxed them, and then, with every mass set to 25 u, melted the middle of the stack at 5000 K, held it at 3200 K for 4.5 ps, cooled it to 1400 K in 9 ps and then to 100 K, and relaxed it. r²SCAN at 500 eV (PAW, Γ point, dipole correction) then relaxed it for up to 12 steps, towards 0.12 eV/Å. Atoms tagged 0 stayed where the potentials put them, and those tagged 2 moved as one body. The undoped stacks' and crystalline oxides' values were calculated beforehand in the DFT code, with the same PAW files. A threshold shift is the vacuum step of a blank, which is the same stack with a layer of HfO₂, less this stack's.", "check_against_measurements": "This method missed its check: for six elements, differences between mean shifts were 0.32 V off, where 0.25 was allowed and predicting no change gives 0.44. That supports a large change's direction, and not its size. The other quantities are unchecked. No measured shift was compared for Lu.", "limits": "There is no silicon channel, gate metal or fixed charge, and the layer was put at the interface by hand. The potentials have no explicit long-range electrostatics. PET-MAD's energies favour large dipoles more than r²SCAN's do, so it probably exaggerates differences between layers. The slab's free faces can set its gap. The melt's height is fixed by an assumed volume for each oxide, which the added thickness mostly repeats.", "note": "This is one small glass. Its step scatters from glass to glass by 0.6 to 1.2 V, depending on the layer, so only the mean of many is a prediction. A state's shares are as the DFT code divides it among the atoms, and another division would give other shares.", "zero_of_the_shifts": "The blank only adds HfO₂ to HfO₂, which should shift nothing, yet its vacuum step lies 0.26 ± 0.05 V from that of the stack with no layer, for an unknown cause. So the zero of these shifts is unsure by about that much, and those from the blank were mostly more negative than the measured ones.", "threshold_shift_of_all_cells_V": {"mean": -0.518, "standard_error": 0.065, "cells": 128, "mean_from_the_stack_with_no_layer": -0.254}, "r2SCAN": {"vacuum_step_hafnia_less_silica_eV": -1.324, "slab_gap_eV": 3.999, "highest_filled_state_shares": {"Si": 0.03, "O": 0.95, "Hf": 0.0, "Lu": 0.0, "La": 0.02}, "lowest_empty_state_shares": {"Si": 0.0, "O": 0.4, "Hf": 0.6, "Lu": 0.0, "La": 0.0}, "threshold_shift_V": -0.593, "largest_force_left_eV_per_angstrom": 0.112, "dopants": {"La": {"effective_coordination_number": 6.12, "oxygen_bond_angstrom": 2.451, "share_of_its_oxygens_on_Si": 0.58, "share_of_its_oxygens_on_Hf": 0.54}, "Lu": {"effective_coordination_number": 5.56, "oxygen_bond_angstrom": 2.2, "share_of_its_oxygens_on_Si": 0.0, "share_of_its_oxygens_on_Hf": 1.0}}, "Si_O_Si_bridges": 41, "oxygens_on_one_Si": 14, "O_O_bonds": 0}, "structure_from_the_learned_potentials": {"cell_angstrom": [10.5, 10.5, 29.0], "elements": "Si Si O O Si O Si O O O O O Si O O O Si O O O O Si O O Si O O O O O Si O O O O O O Si O O Si O O O Si O O O O O O Si O Si O O O Si O Si Si O Si Si Si Si Si O Si O Si O O O O Hf O Hf O O Hf O O Hf Hf Hf O Hf Hf O Hf O O O O O O O O Hf Hf O O O Hf Hf O Hf O O O O O Hf O O Hf Hf O O O Hf O O O O O Hf O O O Hf Hf O O O O Hf Hf Hf O O O O O O Lu Lu La O La O La La La O O O O O O O O La", "tags": "11101100101010010100111100111001100011101110011100100000011110100000011022212222111112112111122221212221221222112112221111211121112221221121212111111111111111111111", "positions_angstrom": [[9.859, 8.571, 11.04], [8.678, 3.175, 12.113], [9.598, 7.491, 9.864], [8.092, 8.083, 7.581], [0.145, 2.584, 8.864], [8.632, 9.806, 14.416], [3.524, 4.917, 7.606], [3.116, 3.634, 6.662], [2.958, 1.814, 10.209], [4.098, 6.416, 5.114], [2.805, 4.192, 11.444], [0.769, 2.7, 5.685], [5.475, 3.942, 15.264], [2.774, 8.664, 6.084], [2.64, 6.227, 7.247], [7.744, 1.473, 9.445], [5.498, 5.743, 5.747], [0.767, 3.551, 10.032], [1.29, 6.825, 5.159], [4.812, 10.078, 5.678], [3.425, 9.762, 10.571], [2.484, 5.685, 12.127], [9.207, 8.072, 12.437], [6.562, 3.608, 16.453], [6.309, 0.128, 5.873], [5.06, 5.32, 7.253], [2.63, 6.998, 11.145], [7.093, 7.499, 20.073], [3.27, 4.356, 9.084], [6.863, 2.955, 7.316], [2.055, 2.389, 6.642], [5.189, 1.354, 9.266], [3.165, 8.739, 12.982], [10.346, 6.828, 7.5], [1.585, 2.335, 8.2], [8.13, 5.674, 8.594], [4.169, 4.248, 16.241], [8.944, 0.872, 10.3], [8.673, 4.193, 10.84], [6.619, 6.899, 5.691], [0.453, 4.431, 13.955], [10.262, 1.14, 9.413], [7.513, 7.412, 14.373], [3.594, 10.123, 8.114], [2.75, 7.057, 5.854], [6.656, 5.866, 11.114], [3.666, 5.7, 13.228], [8.912, 9.815, 10.604], [6.418, 1.572, 5.113], [9.166, 7.465, 5.259], [10.452, 5.267, 15.251], [3.431, 10.082, 6.507], [10.021, 4.987, 5.748], [7.791, 7.989, 5.973], [2.642, 0.963, 6.143], [6.151, 4.342, 5.139], [6.517, 0.387, 7.458], [2.543, 8.673, 11.506], [0.932, 8.96, 11.235], [3.8, 0.502, 9.523], [2.415, 3.364, 10.062], [9.66, 3.036, 7.669], [7.443, 4.958, 9.98], [9.029, 7.041, 8.42], [10.364, 6.546, 5.889], [6.956, 3.012, 5.683], [6.589, 1.735, 8.343], [8.534, 3.008, 5.286], [9.867, 3.431, 6.094], [9.704, 3.684, 13.263], [8.069, 8.627, 13.456], [7.341, 9.453, 5.42], [6.033, 7.499, 23.88], [8.425, 9.248, 21.873], [3.225, 0.498, 23.828], [5.446, 4.179, 18.214], [5.704, 2.249, 22.069], [9.842, 0.495, 22.358], [6.032, 0.499, 23.881], [3.176, 9.249, 21.871], [0.18, 7.357, 18.054], [9.928, 0.574, 16.447], [1.841, 0.465, 19.681], [3.104, 2.254, 19.703], [0.376, 4.022, 18.727], [7.177, 9.248, 23.458], [9.616, 2.414, 18.323], [8.293, 2.208, 19.83], [4.591, 7.498, 22.354], [4.215, 5.839, 18.272], [3.021, 9.339, 19.84], [6.053, 5.156, 14.389], [1.615, 7.878, 16.63], [5.704, 5.748, 22.068], [3.175, 2.25, 21.871], [0.783, 0.495, 23.884], [3.175, 5.752, 21.872], [1.805, 7.722, 19.482], [8.473, 3.999, 23.832], [8.141, 5.755, 19.709], [1.928, 5.746, 23.459], [6.032, 4.0, 23.882], [0.453, 9.247, 22.071], [9.502, 5.546, 18.164], [7.178, 5.748, 23.459], [1.928, 2.246, 23.459], [9.535, 4.07, 20.294], [7.177, 2.247, 23.459], [0.783, 3.996, 23.887], [3.224, 3.998, 23.827], [7.048, 3.8, 19.488], [4.257, 7.543, 20.26], [8.425, 2.249, 21.874], [8.644, 9.644, 16.437], [1.82, 4.045, 20.108], [3.225, 7.499, 23.83], [9.841, 7.496, 22.359], [4.592, 3.999, 22.354], [4.327, 0.51, 20.208], [7.136, 0.629, 19.498], [6.822, 5.84, 18.013], [2.87, 5.869, 19.737], [0.453, 5.746, 22.072], [4.484, 2.246, 18.105], [7.233, 2.905, 12.801], [9.587, 7.406, 20.042], [0.452, 2.247, 22.074], [3.2, 9.184, 16.299], [4.35, 3.985, 20.105], [9.895, 9.353, 18.354], [0.785, 7.496, 23.884], [1.93, 9.245, 23.458], [9.841, 3.996, 22.36], [4.187, 9.213, 18.08], [8.474, 7.499, 23.833], [8.474, 0.497, 23.831], [7.158, 9.048, 17.993], [8.325, 9.221, 19.737], [4.592, 0.5, 22.356], [0.377, 0.742, 18.166], [5.703, 9.249, 22.068], [9.587, 0.525, 20.235], [8.425, 5.75, 21.874], [1.973, 0.156, 16.937], [1.684, 3.543, 14.523], [1.52, 5.597, 18.044], [5.638, 7.524, 18.547], [5.715, 0.395, 17.93], [2.508, 5.894, 15.733], [4.962, 2.701, 14.34], [8.199, 5.701, 15.83], [6.696, 9.311, 12.861], [2.933, 2.079, 15.879], [6.532, 0.858, 14.167], [5.394, 4.065, 11.902], [4.363, 0.155, 15.572], [7.055, 0.49, 16.296], [4.194, 7.557, 15.604], [9.148, 1.674, 11.685], [6.347, 3.784, 9.754], [1.692, 2.542, 18.044], [1.06, 5.561, 12.894], [9.261, 7.66, 16.59], [5.204, 7.469, 13.491]]}, "structure_after_r2SCAN": {"cell_angstrom": [10.5, 10.5, 29.0], "elements": "Si Si O O Si O Si O O O O O Si O O O Si O O O O Si O O Si O O O O O Si O O O O O O Si O O Si O O O Si O O O O O O Si O Si O O O Si O Si Si O Si Si Si Si Si O Si O Si O O O O Hf O Hf O O Hf O O Hf Hf Hf O Hf Hf O Hf O O O O O O O O Hf Hf O O O Hf Hf O Hf O O O O O Hf O O Hf Hf O O O Hf O O O O O Hf O O O Hf Hf O O O O Hf Hf Hf O O O O O O Lu Lu La O La O La La La O O O O O O O O La", "tags": "11101100101010010100111100111001100011101110011100100000011110100000011022212222111112112111122221212221221222112112221111211121112221221121212111111111111111111111", "positions_angstrom": [[9.88, 8.638, 10.991], [8.746, 3.339, 12.054], [9.597, 7.542, 9.843], [8.092, 8.083, 7.581], [0.153, 2.608, 8.858], [8.719, 10.196, 14.082], [3.524, 4.917, 7.606], [3.116, 3.634, 6.662], [2.969, 1.879, 10.22], [4.098, 6.416, 5.114], [2.769, 4.311, 11.419], [0.769, 2.7, 5.685], [5.635, 4.353, 14.999], [2.774, 8.664, 6.084], [2.64, 6.227, 7.247], [7.714, 1.497, 9.473], [5.498, 5.743, 5.747], [0.766, 3.59, 10.012], [1.29, 6.825, 5.159], [4.812, 10.078, 5.678], [3.471, 9.861, 10.583], [2.5, 5.85, 12.008], [9.257, 8.157, 12.408], [6.745, 4.079, 16.167], [6.309, 0.128, 5.873], [5.06, 5.32, 7.253], [2.684, 7.147, 11.015], [7.289, 8.022, 19.72], [3.284, 4.379, 9.087], [6.863, 2.955, 7.316], [2.055, 2.389, 6.642], [5.166, 1.423, 9.218], [3.073, 8.848, 12.966], [10.346, 6.828, 7.5], [1.585, 2.335, 8.2], [8.13, 5.674, 8.594], [4.338, 4.709, 15.953], [8.952, 0.946, 10.313], [8.737, 4.343, 10.786], [6.619, 6.899, 5.691], [0.508, 4.682, 13.834], [10.255, 1.171, 9.401], [7.476, 7.873, 14.329], [3.594, 10.123, 8.114], [2.75, 7.057, 5.854], [6.676, 6.038, 11.041], [3.705, 5.911, 13.081], [8.927, 9.889, 10.611], [6.418, 1.572, 5.113], [9.166, 7.465, 5.259], [10.578, 5.531, 15.14], [3.431, 10.082, 6.507], [10.021, 4.987, 5.748], [7.791, 7.989, 5.973], [2.642, 0.963, 6.143], [6.151, 4.342, 5.139], [6.517, 0.387, 7.458], [2.532, 8.785, 11.458], [0.942, 9.064, 11.142], [3.796, 0.563, 9.496], [2.408, 3.419, 10.07], [9.66, 3.036, 7.669], [7.457, 5.052, 9.98], [9.029, 7.041, 8.42], [10.364, 6.546, 5.889], [6.956, 3.012, 5.683], [6.589, 1.735, 8.343], [8.534, 3.008, 5.286], [9.867, 3.431, 6.094], [9.756, 3.887, 13.203], [8.116, 8.929, 13.276], [7.341, 9.453, 5.42], [6.237, 8.039, 23.509], [8.629, 9.788, 21.502], [3.429, 1.038, 23.457], [5.625, 4.679, 17.916], [5.908, 2.788, 21.698], [10.046, 1.034, 21.987], [6.236, 1.039, 23.51], [3.379, 9.789, 21.5], [0.361, 7.871, 17.686], [10.175, 1.043, 16.086], [2.042, 0.999, 19.367], [3.292, 2.762, 19.347], [0.577, 4.533, 18.358], [7.38, 9.788, 23.087], [9.817, 2.926, 17.955], [8.5, 2.733, 19.46], [4.795, 8.038, 21.983], [4.398, 6.339, 17.942], [3.224, 9.874, 19.458], [6.196, 5.497, 14.025], [1.787, 8.336, 16.245], [5.908, 6.288, 21.697], [3.379, 2.789, 21.5], [0.987, 1.035, 23.513], [3.379, 6.291, 21.5], [2.003, 8.269, 19.111], [8.677, 4.539, 23.461], [8.338, 6.279, 19.367], [2.132, 6.285, 23.088], [6.236, 4.539, 23.511], [0.657, 9.787, 21.7], [9.681, 6.066, 17.829], [7.382, 6.287, 23.088], [2.132, 2.786, 23.088], [9.749, 4.588, 19.928], [7.381, 2.787, 23.088], [0.987, 4.536, 23.516], [3.427, 4.538, 23.456], [7.254, 4.322, 19.163], [4.453, 8.084, 19.897], [8.628, 2.789, 21.503], [8.845, 10.149, 16.106], [2.023, 4.567, 19.739], [3.428, 8.039, 23.459], [10.044, 8.036, 21.988], [4.796, 4.539, 21.983], [4.545, 1.025, 19.836], [7.357, 1.14, 19.148], [7.01, 6.331, 17.678], [3.049, 6.42, 19.38], [0.656, 6.286, 21.701], [4.68, 2.737, 17.77], [7.279, 3.119, 12.683], [9.786, 7.93, 19.691], [0.656, 2.786, 21.703], [3.39, 9.585, 15.913], [4.56, 4.49, 19.765], [10.087, 9.863, 18.014], [0.988, 8.036, 23.512], [2.133, 9.785, 23.087], [10.044, 4.536, 21.988], [4.405, 9.713, 17.704], [8.678, 8.038, 23.462], [8.678, 1.037, 23.46], [7.362, 9.554, 17.647], [8.519, 9.739, 19.38], [4.796, 1.04, 21.985], [0.577, 1.239, 17.828], [5.907, 9.789, 21.697], [9.804, 1.061, 19.867], [8.628, 6.29, 21.503], [2.216, 0.56, 16.692], [1.788, 3.83, 14.3], [1.7, 6.13, 17.721], [5.825, 8.034, 18.169], [5.915, 0.89, 17.615], [2.653, 6.322, 15.421], [5.078, 3.086, 14.129], [8.35, 6.121, 15.6], [6.778, 9.54, 12.551], [3.113, 2.476, 15.582], [6.568, 1.126, 13.867], [5.36, 4.243, 11.818], [4.524, 0.538, 15.131], [7.254, 0.992, 15.973], [4.422, 7.934, 15.358], [9.185, 1.814, 11.656], [6.372, 3.876, 9.776], [1.89, 3.033, 17.698], [1.063, 5.822, 12.748], [9.473, 8.167, 16.227], [5.334, 7.693, 13.175]]}, "run_times": ["melt and quench of 2 cells with the learned potential PET-MAD, 64 runs (164 atoms): 2,238 to 6,788 s each on 4 vCPUs (AMD EPYC, Intel Xeon).", "r²SCAN relaxation, 128 runs (164 atoms): 142 to 1,430 s each on 16 vCPUs (AMD EPYC, Intel Xeon).", "HSE06 single point, 4 runs (164 atoms): 454 to 847 s each on 16 vCPUs (AMD EPYC, Intel Xeon)."]}